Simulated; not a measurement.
{"formula": "Hf3O", "space_group": "R32", "property": "relaxed structure and formation energy", "method": {"name": "r²SCAN", "program": "dft", "known_error": "On compounds other than oxides and halides in our tests, it missed measured formation enthalpies by 0.06 eV per atom and volumes by 1.6% on average. Its competing phases and elements may have used any of our builds. Put on one zero, their energies agreed within 0.13 meV per atom in nine of ten, but about one magnetic run in fifty ended in another state."}, "notes": ["A learned potential took the relaxation's first steps, and DFT finished it. No distortion of lower symmetry was looked for, except any that an order of spins or orbitals brings, so the crystal may be unstable against one.", "The values with spin–orbit coupling rest on a further run, with no atom moved. All the others leave it out.", "The hull is built from a list of measured and predicted phases of these elements, in the same method. Most of those were relaxed by a learned potential and then loosely by DFT, which in a few left the potential's cell as it was.", "In our tests the cohesive energies of 22 transition metals missed by 0.4 eV per atom on average, and a compound carries its elements' errors in proportion.", "The states at the Fermi level are averaged over about 0.1 eV.", "A label such as Hf1 counts that element's sites, in the structure's order.", "The formation energy is relative to hcp Hf and O₂ molecules."], "values": {"formation_energy_eV_per_atom": -1.458, "energy_above_hull_meV_per_atom": 8, "cohesive_energy_eV_per_atom": 6.94, "band_gap_eV": 0.0, "states_at_fermi_level_per_eV_per_atom": 0.29, "unenhanced_sommerfeld_coefficient_mJ_per_K2_per_mol_of_atoms": 0.69, "density_g_per_cm3": 13.37, "volume_Å3_per_atom": 17.13, "magnetic_order": "none", "formation_energy_with_spin_orbit_eV_per_atom": -1.456, "band_gap_with_spin_orbit_eV": 0.0, "states_at_fermi_level_with_spin_orbit_per_eV_per_atom": 0.31, "dimensions_of_bonding": 3, "is_polar": false, "nearest_neighbours_Å": {"Hf–O": 2.24}, "neighbours": {"Hf1": "2 O at 2.24 Å (132° apart) and 12 Hf at 3.14 to 3.25 Å", "Hf2": "2 O at 2.24 Å (133° apart) and 12 Hf at 3.14 to 3.26 Å", "Hf3": "2 O at 2.24 and 2.25 Å (132° apart) and 12 Hf at 3.14 to 3.25 Å", "O1": "6 Hf at 2.24 Å [OHf₆ octahedron]", "O2": "6 Hf (3 at 2.24 and 3 at 2.25 Å) [OHf₆ octahedron]"}, "lowest_mixture_of_other_formulas": [{"formula": "Hf6O", "space_group": "P-31c", "share_of_atoms": 0.795, "formation_energy_eV_per_atom": -0.865, "structure_is_by_analogy": true}, {"formula": "HfO2", "space_group": "P2_1/c", "share_of_atoms": 0.204, "formation_energy_eV_per_atom": -3.802, "structure_is_from": "the Materials Project"}], "energy_above_that_mixture_meV_per_atom": 8}, "structure": {"cell": {"a": 5.57, "c": 30.594}, "sites": [["Hf", "9d", 0.3365, 0, 0], ["Hf", "9e", 0.3382, 0, 0.5], ["Hf", "18f", 0.0008, 0.6631, 0.0835], ["O", "6c", 0, 0, 0.2084], ["O", "6c", 0, 0, 0.3749]], "relaxed_in": "r²SCAN", "before_relaxation": {"source": "a guess, made by putting other elements into another crystal's structure, and relaxing or resizing it with learned potentials", "space_group": "R32", "cell": {"a": 5.559, "c": 30.607}, "sites": [["Hf", "9d", 0.3358, 0, 0], ["Hf", "9e", 0.337, 0, 0.5], ["Hf", "18f", 0.0004, 0.6637, 0.0834], ["O", "6c", 0, 0, 0.2081], ["O", "6c", 0, 0, 0.3752]]}}, "notes_on_the_results": {"notes": ["Another structure of this formula, one built by analogy with a form of Zr₃O, in space group R-3c, lies 2 meV per atom below the crystal, which counts as a tie, and has nearly the same volume.", "The relaxed crystal is itself among the listed phases, one built by analogy with a form of Zr₃O.", "No lower state came from starting with parallel spins.", "It has no gap, as the valence and conduction bands overlap, by at least 0.25 eV.", "With spin–orbit coupling it has no gap, as the valence and conduction bands overlap by at least 0.23 eV. Without it there is none, as they overlap by at least 0.25 eV. The two overlaps come from different k-points, so a change in them needn't all be the coupling's."]}, "run_times": {"relaxation_and_ground_state": ["The learned potential PET-MAD, first guess at the structure, which DFT may not use (16 atoms): 10 s on 4 vCPUs (AMD EPYC).", "r²SCAN single point, 2 runs (16 atoms): 49 s (32 k-points, spin-polarised) and 85 s (196 k-points, light settings) on 4 vCPUs (Intel Xeon).", "r²SCAN single point, 3 runs (16 atoms): from 22 s (196 k-points, spin-polarised, light settings) to 45 s (392 k-points) on 16 vCPUs (Intel Xeon), summing to 1.8 min.", "r²SCAN relaxation (16 atoms, 196 k-points, 4 steps): 37 s on 16 vCPUs (Intel Xeon).", "r²SCAN single point with band energies, 2 runs (16 atoms, 196 k-points): 65 s (bands at 98 k-points) and 99 s (bands at 300 k-points) on 16 vCPUs (Intel Xeon).", "r²SCAN single point with band energies (16 atoms, 196 k-points, bands at 19 k-points): 88 s on 4 vCPUs (Intel Xeon).", "r²SCAN single point with density of states (16 atoms, 81 k-points, 648-point k-mesh for the density of states): 30 s on 16 vCPUs (Intel Xeon).", "r²SCAN+SOC single point with density of states (16 atoms, 81 k-points, 648-point k-mesh for the density of states): 88 s on 16 vCPUs (Intel Xeon).", "r²SCAN+SOC single point with band energies (16 atoms, 81 k-points, bands at 10 k-points): 50 s on 16 vCPUs (Intel Xeon).", "Together these used 2.4 vCPU-hours."]}}